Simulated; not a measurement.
{"formula": "LaScMg4", "space_group": "F-43m", "property": "plasma frequency and Fermi velocity", "method": {"name": "r²SCAN", "program": "The DFT code and BoltzTraP2 26.3.1", "known_error": "In our tests on 28 metals, its plasma frequencies missed the measured ones by 13% in the median and were mostly too high, most of all in the magnets Fe and FeSn, at 1.7 and 2.6 times the measured."}, "notes": ["BoltzTraP2 interpolated the bands from 328 irreducible k-points. The sums over the Fermi surface are at 300 K, without spin–orbit coupling. The plasma frequency is Drude's, unscreened. All electrons are taken to have one mean free path λ, which isn't calculated. Correlations that make electrons heavier are left out."], "values": {"plasma_frequency_eV": 3.14, "rms_fermi_velocity_1e5_m_per_s": 3.06, "resistivity_times_mean_free_path_1e-16_ohm_m2": 16.4}, "structure": {"cell": {"a": 8.524}, "sites": [["La", "4a", 0, 0, 0], ["Sc", "4c", 0.25, 0.25, 0.25], ["Mg", "16e", 0.6244, 0.6244, 0.6244]], "relaxed_in": "r²SCAN", "starting_structure": "a calculated one from the Alexandria database"}, "ground_state": {"method": "r²SCAN", "program": "dft", "energy_above_hull_meV_per_atom": 57, "magnetic_order": "none"}, "notes_on_the_results": {"notes": ["On their own k-mesh, these sums have 1.04 states per eV and atom at the Fermi level."]}, "run_times": {"this_property": ["r²SCAN single point with band energies, 3 runs (6 atoms, 7×7×7 k-mesh): from 8 s (bands at 29 k-points) to 12 s (bands at 120 k-points) on 4 vCPUs (AMD EPYC), summing to 30 s.", "r²SCAN single point with band energies, 4 runs (6 atoms, 7×7×7 k-mesh): from 10 s (bands at 328 k-points) to 14 s (bands at 320 k-points) on 16 vCPUs (AMD EPYC), summing to 48 s.", "BoltzTraP2, band interpolation and Boltzmann transport, 4 runs (6 atoms, 5 bands): from 4 s (29 irreducible k-points) to 7 s (328 irreducible k-points) on 4 vCPUs (AMD EPYC), summing to 20 s.", "Together these used 16 vCPU-minutes."]}}